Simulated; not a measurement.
{"formula": "Sc2Ag4Zn5", "space_group": "Fmmm", "property": "orbital make-up of the electronic states", "method": {"name": "r²SCAN, with Löwdin's projections of the states", "program": "our DFT code", "known_error": "In our tests on 61 crystals, our DFT code and VASP agreed within 0.05 eV on a centre and 1 point on a share nine times in ten, but another choice of orbitals often changes a share by 10 to 60% of itself, and typically moves a centre by 0.1 eV, or by 0.3 for an early metal's d and 0.7 for a metal's p."}, "notes": ["Our DFT code projects the states on free atoms' orbitals, made orthogonal by Löwdin's method, and our own script averages over energy, so counts and shares are approximate.", "A shell's centre is the mean energy of the middle 80% of its filled states, over all its element's atoms, and its marks are the means around their 10% and 90% points. Its count includes its share of the bonds, so a formally empty shell has one too.", "In our tests against measurement (in arXiv:1505.05245 and arXiv:2007.11150), r²SCAN put the d states of Zn and Cd 1.6 to 3.2 eV too high.", "Energies are from the Fermi level, and states are counted down to −12 eV, or −17 for Sc 3d and Zn 3d. A shell may have gaps between its marks, so its centre is a mean and needn't be a level. Weight in a distant band can pull a mark far out, and the centre too.", "Densities of states are of both spins, and are converged to about 5%, except beside narrow peaks and in dips. Those at the Fermi level are averaged over about 0.1 eV, so beside a steep edge they take in its tail.", "The d shell of Sc is wide enough to take in part of the neighbours' states, so its weight in the filled states and at the Fermi level can be too high."], "caution": "Some of these results are doubtful; see the notes after them.", "values": {"filled_shells": {"Sc 3d": {"electrons_per_atom": 2.0, "centre_eV": -1.56, "lower_mark_eV": -5.8, "upper_mark_eV": -0.1}, "Ag 4d": {"electrons_per_atom": 9.8, "centre_eV": -5.31, "lower_mark_eV": -6.5, "upper_mark_eV": -4.3}, "Zn 3d": {"electrons_per_atom": 10.0, "centre_eV": -7.51, "lower_mark_eV": -8.0, "upper_mark_eV": -6.7}}, "states_at_the_fermi_level_per_eV_per_atom": 0.57, "mean_states_per_eV_per_atom_in_ranges_from_the_fermi_level": {"−1.5 to 0 eV": 0.43, "−0.3 to 0 eV": 0.55, "0 to 0.3 eV": 0.46, "0 to 1.5 eV": 0.44}, "shares_at_the_fermi_level_percent": {"Sc 3d": 48, "Ag 4d": 2, "Zn 3d": 1, "the rest": 49}, "states_at_the_fermi_level_per_eV_per_atom_of_its_element": {"Sc 3d": 1.51, "Ag 4d": 0.038, "Zn 3d": 0.01}}, "structure": {"cell": {"a": 5.172, "b": 8.694, "c": 17.648}, "sites": [["Sc", "8i", 0, 0, 0.3999], ["Ag", "16m", 0, 0.1639, 0.1301], ["Zn", "4a", 0, 0, 0], ["Zn", "8e", 0.25, 0.25, 0], ["Zn", "8f", 0.25, 0.25, 0.25]], "relaxed_in": "r²SCAN", "starting_structure": "a guess, made by putting other elements into a known structure and scaling its cell"}, "ground_state": {"method": "r²SCAN", "program": "our DFT code", "energy_above_hull_meV_per_atom": 94, "magnetic_order": "none"}, "notes_on_the_results": {"notes": ["Within 1.5 eV of the Fermi level the density of states, per eV and atom and averaged over about 0.1 eV, is highest (0.91) at the upper end of that range. Within 1.5 eV of the Fermi level it is lowest (0.30) at the lower end of that range.", "The rest of the states lies in shells that aren't named, such as most elements' outer s, or in no orbital, as between the atoms. At the Fermi level it is so large that the named shells are a poor description. Most metals' empty p shells aren't projected on, so their neighbours' counts and shares take in part of that weight.", "The remaining notes are on the crystal's structure and ground state.", "The crystal's relaxation moved far from the starting structure."]}, "run_times": {"this_property": ["Our DFT code, r²SCAN single point with density of states (11 atoms, 8×8×8 k-mesh, 15×15×15 k-mesh for the density of states): 47 s on 16 vCPUs (AMD EPYC)."]}}